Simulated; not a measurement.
{"formula": "ZnBeSe2", "space_group": "Cm", "property": "piezoelectric response", "method": {"name": "r²SCAN, from the Berry phases and stresses of strained cells, the Born charges and the vibrations at Γ, at 0 K", "program": "dft", "known_error": "In our tests of r²SCAN on three crystals like wurtzite, d₃₃ was 2 to 20% from the measured one, and a soft crystal's coefficients, or those whose electrons' and atoms' parts largely cancel, can be much further off."}, "notes": ["The coefficients are the independent ones of one domain, in Voigt's notation, with x along a and y in the plane of a and b. e is for a held strain, and d for a free crystal. Both change sign in the inverted crystal.", "The remaining notes are on the crystal's structure and ground state.", "The gap in r²SCAN is typically 20 to 30% too narrow, by our tests."], "caution": "Some of these results are doubtful; see the notes after them.", "structure": {"cell": {"a": 14.188, "b": 3.81, "c": 6.641, "beta": 117.47}, "sites": [["Zn", "2a", 0, 0, 0], ["Zn", "2a", 0.2423, 0, 0.9102], ["Be", "2a", 0.4933, 0, 0.4895], ["Be", "2a", 0.7495, 0, 0.4188], ["Se", "2a", 0.0499, 0, 0.6962], ["Se", "2a", 0.3108, 0, 0.3231], ["Se", "2a", 0.5685, 0, 0.2525], ["Se", "2a", 0.8082, 0, 0.7921]], "relaxed_in": "r²SCAN", "starting_structure": "a calculated one from the Alexandria database"}, "values": {"largest_longitudinal_e_C_per_m2": 0.16, "largest_longitudinal_d_pC_per_N": 1.2, "largest_shear_d_pC_per_N": 1.7, "size_of_hydrostatic_d_pC_per_N": 0.6, "largest_longitudinal_g_mV_m_per_N": 15.7, "largest_thickness_coupling_k2_percent": 0.2, "largest_shear_thickness_coupling_k2_percent": 0.2, "largest_clamped_film_e31f_C_per_m2": 0.09, "largest_harvesting_figure_GPa": 0.12, "e_C_per_m2": {"e11": 0.1, "e12": -0.01, "e13": 0.04, "e15": 0.08, "e24": 0.02, "e26": -0.05, "e31": 0.05, "e32": -0.02, "e33": 0.01, "e35": 0.01}, "d_pC_per_N": {"d11": 0.7, "d12": -0.3, "d13": 0.2, "d15": 1.5, "d24": 0.3, "d26": -1.5, "d31": 0.5, "d32": -0.3, "d33": 0.0, "d35": 0.0}, "elastic_constants_GPa": {"C11": 130, "C12": 37.3, "C13": 48.4, "C22": 125, "C23": 46.5, "C33": 124, "C44": 37.9, "C55": 45.7, "C66": 34.1, "C15": 13.3, "C25": -5.2, "C35": -3.7, "C46": -2.9}}, "ground_state": {"method": "r²SCAN", "program": "dft", "energy_above_hull_meV_per_atom": 36, "magnetic_order": "none"}, "notes_on_the_results": {"notes": ["The longitudinal e is largest in size along (x, y, z) = (0.89, 0.00, 0.45), at +0.16 C/m². Of that, +0.78 comes from the electrons with the atoms held, and −0.62 from the atoms' shifts.", "A plate's most nearly longitudinal thickness vibration has a coupling k² of up to 0.2%, with the plate's normal along (x, y, z) = (0.90, 0.00, 0.43). Along it, the static permittivity with the cell held is 8.8, and the stiffness against stretching is 149 GPa. A shear thickness vibration's k² is up to 0.2%, with the normal along (x, y, z) = (0.88, 0.47, 0.00). Its motion is along (x, y, z) = (0.19, −0.63, 0.75), with an e of 0.08 C/m² in size and a stiffness at zero field of 49.2 GPa. The static permittivity along that normal is 8.7.", "In a film that its substrate holds in the plane, the transverse coefficient e₃₁,f, which is the charge on its faces for a stretch in the plane, is up to 0.09 C/m² in size, with the film's normal along (x, y, z) = (−0.57, 0.79, 0.21). With that normal, e₃₁,f is −0.09 C/m² for a stretch along (x, y, z) = (0.77, 0.43, 0.47), against −0.03 for one across that. Of the −0.09, −0.63 comes from the electrons with the atoms held, and +0.54 from the atoms' shifts. The harvesting figure e₃₁,f²/ε is up to 0.12 GPa, with the normal along (x, y, z) = (−0.57, 0.79, 0.22), where the film's relative permittivity is 8.5.", "In size, the largest longitudinal d is 1.2 pC/N, along (x, y, z) = (0.88, 0.00, 0.48). The largest voltage coefficient g of a plate with electrodes on its faces, which is d over the free crystal's permittivity, both along its normal, is 15.7 mV m/N, along (x, y, z) = (0.88, 0.00, 0.48). The largest shear coefficient of any cut is 1.7 pC/N in size, with the field along (x, y, z) = (0.89, 0.45, 0.12), and the shear in a plane that contains the field. The hydrostatic coefficient, which is the polarisation that an equal pressure on all sides gives, is 0.6 pC/N in size.", "The electrons' and the atoms' parts largely cancel, so e and the figures that follow from it are rough."]}, "run_times": {"this_property": ["r²SCAN DFPT Γ-point phonons, permittivity and Born charges with their ground state (8 atoms, 60 k-points, 270-point k-mesh for the density and further k-points of its own for the field's response): 84 s on 16 vCPUs (Intel Xeon).", "r²SCAN single point with Berry-phase polarisation, 9 runs (8 atoms, 196 k-points): 27 to 45 s each on 4 vCPUs (Intel Xeon), summing to 5.3 min.", "Together these used 43 vCPU-minutes."]}}